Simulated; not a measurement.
{"material": "AlN with Zn on 16.7% of the cation sites and Ti on 16.7% of the cation sites, as a (0001) film at +3% biaxial strain", "wanted": "its permittivity, stiffness and piezoelectric constants", "series": ["AlN with 8 X on cation sites and 8 Ti on cation sites, in a cell of 48 formula units, as a film at +3% strain: the element X changes", "AlN with n Zn on cation sites and n Ti on cation sites, in a cell of 48 formula units, as a film at +3% strain: the number n changes", "AlN with 8 Zn on cation sites and 8 Ti on cation sites, in a cell of 48 formula units, as a film: the strain changes", "AlN with 8 Zn on cation sites and 8 X on cation sites, in a cell of 48 formula units, as a film at +3% strain: the element X changes"], "method": "Plane-wave PAW DFT in our DFT code, at 0 K, in a neutral periodic cell of 48 formula units, Al32Zn8Ti8N48, with a smooth cutoff centred at 570 eV (510 in HSE06). Structures were searched with the learned potential PET-MAD, and relaxed on the forces of r²SCAN+rVV10. The cations are in one fixed quasi-random arrangement. The film is a bulk cell with no surfaces, whose plane is held at this strain from the same composition's stress-free wurtzite phase (positive is tensile). Its height is free. Values in r²SCAN, PBEsol and LDA are each relaxed again in that functional, on its own lattice. Gaps are between the last filled and the first empty level on four k-points that include Γ, after a search for lower electronic states, and HSE06's are on the r²SCAN+rVV10 structures. Optical permittivities and Born charges are by perturbation theory, on k-points that our DFT code refines. The ions' harmonic response, the stiffness and the Berry phases are by finite differences on the k-point (¼, ¼, ¼).", "definitions": "Permittivities are relative and at fixed strain, stiffnesses are at fixed field, and piezoelectric constants are the proper ones. All are those of one domain, with no part from moving walls, hopping defects or a change of phase. Axis 3 is c, from a cation to the anion that it bonds along c, and the tensors are averaged about it. d33f = e33/C33 and e31f = e31 − e33·C13/C33 are a clamped film's, kt² = e33²/(e33² + ε₀·ε33·C33), and the sound speed is the longitudinal one at open circuit. Stiffnesses are the slopes of the stress in the strained state, and C13 is that of σ3. The effective polar frequency is that at which one vibration with all the Born charges' strength would give the ions' part of the permittivity. The shifts are means along axis 3, for a field or a strain along it, and linearity is tested only there. Coordinations are Hoppe's effective ones.", "known_errors": ["Mean errors of r²SCAN+rVV10 against measurements at room temperature, with marks that were set beforehand: undoped wurtzites' stiffness, 5% on 15 values (mark 10%); undoped wurtzites' piezoelectric constants, 17% on 6 values (mark 20%); undoped wurtzites' static permittivity, 8% on 5 values (mark 15%); AlScN's stiffness, 5% on 14 values (mark 10%) and 8% on 6 changes with doping (mark 50%); AlScN's piezoelectric constants e, 10% on 11 values (mark 20%) and 22% on 2 changes with doping (mark 50%); AlScN's piezoelectric constants d, 13% on 7 values (mark 30%); d33 in wurtzite alloys other than AlScN, 57% on 4 values (mark 30%), which misses; their gain in d33, 37% on 6 changes with doping (mark 50%); AlN alloys' coupling, 36% on 7 values (mark 30%) and 65% on 2 changes with doping (mark 50%), which misses; AlN alloys' sound speed, 6% on 5 values (mark 7%) and 20% on 3 changes with doping (mark 50%); AlN alloys' static permittivity, 19% on 8 values (mark 20%); wurtzites' optical permittivity, 12% on 11 values (mark 10%) and 37% on 5 changes with doping (mark 50%), which misses.", "For AlN and its alloys alone, the sizes were off by these amounts: static permittivity −35 to +15% (9 values); constants e −13 to +24% (14 values); constants d −22 to +28% (9 values); coupling −4 to +94% (7 values); stiffness −16 to +14% (19 values); optical permittivity −6 to −3% (3 values).", "Most alloys' measured values are films' or resonators', and laboratories differ by up to about half, so that error may not all be the method's. Strained films, GaN's piezoelectric constants and hosts other than AlN, GaN and ZnO weren't checked against measurements.", "Against denser k-meshes, in three alloys, the semilocal permittivities, stiffnesses and e33 moved by 0.2% at most, and the shears' e by under 2%.", "In 8 polar cells VASP, along our DFT code's patterns of shifts, differed on average by 12.6% in the ions' part of ε33, 1.2% in e33 and 0.3% in C33.", "In 12 nitride alloys, the standard deviation between two or three quasi-random arrangements was 0 to 8% in e33, 1 to 12% in d33f and 0 to 5% in ε33."], "phases": {"wurtzite": {"static_permittivity_33": {"r²SCAN+rVV10": 14.11, "r²SCAN": 14.07, "PBEsol": 15.49, "LDA": 15.27}, "static_permittivity_11": {"r²SCAN+rVV10": 10.6, "r²SCAN": 10.69, "PBEsol": 11.28, "LDA": 10.99}, "optical_permittivity_33": {"r²SCAN+rVV10": 5.7, "r²SCAN": 5.67, "PBEsol": 6.32, "LDA": 6.26}, "optical_permittivity_11": {"r²SCAN+rVV10": 5.36, "r²SCAN": 5.34, "PBEsol": 5.88, "LDA": 5.82}, "e33_C_per_m2": {"r²SCAN+rVV10": 2.6, "r²SCAN": 2.48, "PBEsol": 2.8, "LDA": 2.99}, "e31_C_per_m2": {"r²SCAN+rVV10": -0.33, "r²SCAN": -0.28, "PBEsol": -0.38, "LDA": -0.44}, "e15_C_per_m2": {"r²SCAN+rVV10": -0.07, "r²SCAN": -0.04, "PBEsol": -0.09, "LDA": -0.11}, "d33f_pm_per_V": {"r²SCAN+rVV10": 12.51, "r²SCAN": 11.68, "PBEsol": 15.27, "LDA": 16.0}, "e31f_C_per_m2": {"r²SCAN+rVV10": -1.78, "r²SCAN": -1.59, "PBEsol": -2.14, "LDA": -2.41}, "thickness_coupling_kt2_percent": {"r²SCAN+rVV10": 20.7, "r²SCAN": 18.9, "PBEsol": 23.8, "LDA": 26.1}, "C33_GPa": {"r²SCAN+rVV10": 208, "r²SCAN": 212, "PBEsol": 184, "LDA": 187}, "C11_GPa": {"r²SCAN+rVV10": 302, "r²SCAN": 299, "PBEsol": 285, "LDA": 302}, "C12_GPa": {"r²SCAN+rVV10": 113, "r²SCAN": 108, "PBEsol": 112, "LDA": 122}, "C13_GPa": {"r²SCAN+rVV10": 116, "r²SCAN": 112, "PBEsol": 115, "LDA": 123}, "C44_GPa": {"r²SCAN+rVV10": 109, "r²SCAN": 109, "PBEsol": 100, "LDA": 105}, "sound_speed_along_c_km_per_s": {"r²SCAN+rVV10": 8.35, "r²SCAN": 8.37, "PBEsol": 8.01, "LDA": 8.09}, "gap_eV": {"r²SCAN+rVV10": 1.55, "r²SCAN": 1.57, "PBEsol": 1.32, "LDA": 1.26, "HSE06": 2.51}, "lattice_constants_A": {"r²SCAN+rVV10": [3.259, 4.89], "r²SCAN": [3.263, 4.905], "PBEsol": [3.263, 4.878], "LDA": [3.237, 4.829]}, "what_explains_them_in_r²SCAN+rVV10": {"c_over_a": 1.501, "mean_u": 0.3955, "least_and_most_buckling_of_a_column_A": [0.36, 0.59], "volume_per_cation_site_A3": 22.49, "density_g_per_cm3": 3.757, "by_element": {"Al": {"coordination": 3.9, "bond_A": 1.914, "bader_charge_e": 2.49, "born_charge_11_33_e": [2.68, 2.87], "shift_against_N_pm_per_MV_per_cm": 0.3, "shift_against_N_pm_per_percent_of_strain": 1.3}, "Zn": {"coordination": 3.9, "bond_A": 2.052, "bader_charge_e": 1.11, "born_charge_11_33_e": [1.91, 2.06], "shift_against_N_pm_per_MV_per_cm": 0.4, "shift_against_N_pm_per_percent_of_strain": 1.41}, "Ti": {"coordination": 3.9, "bond_A": 1.941, "bader_charge_e": 2.05, "born_charge_11_33_e": [3.49, 4.01], "shift_against_N_pm_per_MV_per_cm": 0.45, "shift_against_N_pm_per_percent_of_strain": 2.14}, "N": {"coordination": 3.9, "bond_A": 1.935, "bader_charge_e": -2.19, "born_charge_11_33_e": [-2.69, -2.92]}}, "mean_stress_in_the_plane_GPa": 10.1, "effective_polar_frequency_11_33_per_cm": [569, 485], "ions'_part_of_the_permittivity_33": {"linear": 8.41, "between fields of ±1 MV/cm": 8.4}, "with_the_ions_clamped": {"e33_C_per_m2": -0.52, "C33_GPa": 372}, "ions'_part_of_e33_C_per_m2": {"linear": 3.12, "between strains of ±0.5%": 3.13}}}}, "changes": {"from": "AlN with Zn on 16.7% of the cation sites and Ti on 16.7% of the cation sites, as a (0001) film at 0% biaxial strain", "the wurtzite phase's static permittivity along c": {"r²SCAN+rVV10": 1.81, "r²SCAN": 1.72, "PBEsol": 2.21, "LDA": 2.29, "methods_agree_on_the_sign": "yes"}, "the wurtzite phase's e33, in C/m²": {"r²SCAN+rVV10": 0.99, "r²SCAN": 0.95, "PBEsol": 1.1, "LDA": 1.17, "methods_agree_on_the_sign": "yes"}, "the wurtzite phase's d33 with its plane clamped, in pm/V": {"r²SCAN+rVV10": 7.09, "r²SCAN": 6.54, "PBEsol": 9.06, "LDA": 9.64, "methods_agree_on_the_sign": "yes"}, "the wurtzite phase's thickness coupling kt², in %": {"r²SCAN+rVV10": 13.3, "r²SCAN": 12.2, "PBEsol": 15.5, "LDA": 17.0, "methods_agree_on_the_sign": "yes"}, "the wurtzite phase's C33, in GPa": {"r²SCAN+rVV10": -89, "r²SCAN": -86, "PBEsol": -90, "LDA": -99, "methods_agree_on_the_sign": "yes"}}, "r²SCAN+rVV10_structure_of_the_wurtzite_phase": {"cell_A": [[9.776, 0.0, 0.0], [0.0, 11.288, 0.0], [0.0, 0.0, 9.781]], "fractional_positions": {"Al": "0.9957 0.0026 0.0008; 0.1653 0.2457 0.0024; 0.0031 0.1633 0.2524; 0.9950 0.0024 0.5040; 0.1662 0.2471 0.5055; 0.9995 0.1678 0.7509; 0.1644 0.4124 0.7466; 0.9957 0.6703 0.2539; 0.1651 0.9248 0.2515; 0.9983 0.4986 0.5079; 0.9921 0.6679 0.7460; 0.1649 0.9235 0.7499; 0.3309 0.1647 0.2514; 0.5017 0.4093 0.2502; 0.5011 0.2464 0.5070; 0.3341 0.4982 0.0028; 0.5037 0.7513 0.9944; 0.5016 0.9253 0.2554; 0.5069 0.7556 0.5031; 0.5009 0.9159 0.7520; 0.8341 0.2446 0.9978; 0.6651 0.1625 0.2525; 0.6676 0.9997 0.5008; 0.8331 0.2448 0.5029; 0.6678 0.1637 0.7493; 0.8307 0.4139 0.7492; 0.6627 0.4990 0.9957; 0.8322 0.9236 0.2544; 0.6679 0.4992 0.5043; 0.8313 0.7548 0.5012; 0.6691 0.6671 0.7533; 0.8330 0.9201 0.7524", "Zn": "0.1671 0.4080 0.2528; 0.3404 0.9978 0.0002; 0.3415 0.0057 0.5037; 0.3337 0.1609 0.7481; 0.5046 0.4132 0.7471; 0.3385 0.6706 0.7480; 0.6672 0.9962 0.0004; 0.8254 0.7588 0.9979", "Ti": "0.0007 0.4991 0.9914; 0.1638 0.7542 0.9936; 0.1638 0.7543 0.5009; 0.4985 0.2494 0.9906; 0.3358 0.6677 0.2354; 0.3322 0.4966 0.4991; 0.8352 0.4127 0.2456; 0.6711 0.6685 0.2434", "N": "0.9985 0.0011 0.1968; 0.1635 0.2396 0.1941; 0.9984 0.1664 0.4459; 0.1607 0.4180 0.4584; 0.9994 0.0041 0.6958; 0.1540 0.2539 0.6961; 0.9993 0.1684 0.9465; 0.1700 0.4157 0.9467; 0.9917 0.5091 0.1900; 0.1590 0.7527 0.1979; 0.9955 0.6628 0.4488; 0.1482 0.9110 0.4439; 0.9966 0.5001 0.7034; 0.1522 0.7556 0.6948; 0.0045 0.6614 0.9415; 0.1543 0.9143 0.9459; 0.3325 0.9986 0.2122; 0.5024 0.2478 0.1960; 0.3331 0.1821 0.4433; 0.5070 0.4152 0.4450; 0.3324 0.9855 0.7042; 0.5111 0.2437 0.6956; 0.3314 0.1752 0.9586; 0.4973 0.4211 0.9601; 0.3445 0.5019 0.2011; 0.5039 0.7543 0.1965; 0.3385 0.6709 0.4385; 0.5138 0.9110 0.4444; 0.3225 0.4973 0.6881; 0.5130 0.7506 0.6927; 0.3332 0.6658 0.9705; 0.5025 0.9049 0.9419; 0.6679 0.0016 0.2095; 0.8344 0.2468 0.1959; 0.6687 0.1676 0.4460; 0.8354 0.4154 0.4432; 0.6689 0.0004 0.6945; 0.8340 0.2509 0.6964; 0.6708 0.1752 0.9435; 0.8300 0.4140 0.9498; 0.6671 0.4950 0.1963; 0.8347 0.7544 0.2116; 0.6687 0.6641 0.4406; 0.8346 0.9178 0.4491; 0.6806 0.5063 0.6940; 0.8319 0.7515 0.6950; 0.6585 0.6588 0.9496; 0.8440 0.9227 0.9408"}}, "run_times": ["one phase's search with PET-MAD, and its r²SCAN+rVV10 relaxations in our DFT code, 2 runs (96 atoms): 131 to 194 s each on 8 vCPUs (AMD EPYC).", "one phase's r²SCAN+rVV10 relaxations in our DFT code as a clamped film, with starts and steps from PET-MAD (96 atoms): 123 s on 8 vCPUs (Intel Xeon).", "r²SCAN+rVV10 relaxations and responses to fields and strains, for 1 phase, in our DFT code (96 atoms): 1,029 s on 16 vCPUs (Intel Xeon).", "the phases relaxed again in r²SCAN, in our DFT code, with steps from PET-MAD (96 atoms): 119 s on 8 vCPUs (Intel Xeon).", "r²SCAN relaxations and responses to fields and strains, for 1 phase, in our DFT code (96 atoms): 1,275 s on 16 vCPUs (Intel Xeon).", "the phases relaxed again in PBEsol, in our DFT code, with steps from PET-MAD (96 atoms): 87 s on 8 vCPUs (Intel Xeon).", "PBEsol relaxations and responses to fields and strains, for 1 phase, in our DFT code (96 atoms): 734 s on 16 vCPUs (Intel Xeon).", "the phases relaxed again in LDA, in our DFT code, with steps from PET-MAD (96 atoms): 81 s on 8 vCPUs (Intel Xeon).", "LDA relaxations and responses to fields and strains, for 1 phase, in our DFT code (96 atoms): 422 s on 16 vCPUs (Intel Xeon).", "HSE06 single points in our DFT code, with a search for lower electronic states (96 atoms): 446 s on 16 vCPUs (Intel Xeon)."]}